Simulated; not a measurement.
{"formula": "Rb2LiCrO4", "space_group": "Fddd", "property": "orbital make-up of the electronic states", "method": {"name": "r²SCAN+U (U = 1 eV on Cr), with Löwdin's projections of the states", "program": "our DFT code", "known_error": "In our tests on eleven compounds of Cr to Ni, VASP's U, which acts on other orbitals than our DFT code's, gave the d states 1 to 9 points more of the valence edge, in one made the lowest empty state another band's, and moved the d states' centre up by up to 0.4 eV and the anion's p down by up to 0.6 in the five where those were compared, while another choice of orbitals often changes a share by 10 to 60% of itself."}, "notes": ["Our DFT code projects the states on free atoms' orbitals, made orthogonal by Löwdin's method, and our own script averages over energy, so counts and shares are approximate.", "A shell's centre is the mean energy of the middle 80% of its filled states, over all its element's atoms, and its marks are the means around their 10% and 90% points. Its count includes its share of the bonds, so a formally empty shell has one too.", "What a shell has below the lowest energy that is counted, as in the 2s bands of N, O and F, is left out, so its count can be short.", "Energies are from the valence-band top, and states are counted down to −12 eV, or −17 for Rb 4p. A shell may have gaps between its marks, so its centre is a mean and needn't be a level. Weight in a distant band can pull a mark far out, and the centre too.", "The U lowers the filled states of the shell that it acts on and raises the empty ones, so these figures depend on its size.", "The shares of the highest filled and the lowest empty state are means over any states that are degenerate with them. Those within 0.3 eV can differ, since a flatter band nearby can outweigh that state.", "The rest of the states lies in shells that aren't named, such as most elements' outer s, or in no orbital, as between the atoms. Most metals' empty p shells aren't projected on, so their neighbours' counts and shares take in part of that weight.", "These states are calculated without spin–orbit coupling, which would split Rb 4p.", "The remaining notes are on the crystal's structure and ground state.", "r²SCAN+U can choose the wrong magnetic order, or give one to a crystal that really has none."], "caution": "The crystal's structure or ground state is in some doubt; see the notes after the results.", "values": {"filled_shells": {"Rb 4p": {"electrons_per_atom": 6.0, "centre_eV": -11.51, "lower_mark_eV": -11.9, "upper_mark_eV": -11.3}, "Cr 3d": {"electrons_per_atom": 4.0, "centre_eV": -5.01, "lower_mark_eV": -5.5, "upper_mark_eV": -1.7}, "O 2p": {"electrons_per_atom": 5.0, "centre_eV": -3.88, "lower_mark_eV": -5.3, "upper_mark_eV": -2.5}}, "shares_within_0.3_eV_of_the_valence_band_top_percent": {"O 2p": 49, "Cr 3d": 45, "the rest": 7}, "shares_within_0.3_eV_of_the_conduction_band_bottom_percent": {"Cr 3d": 55, "O 2p": 37, "the rest": 8}, "shares_of_the_highest_filled_state_percent": {"O 2p": 49, "Cr 3d": 45, "the rest": 6}, "shares_of_the_lowest_empty_state_percent": {"Cr 3d": 56, "O 2p": 35, "the rest": 9}}, "structure": {"origin_choice": 2, "cell": {"a": 4.825, "b": 11.683, "c": 20.021}, "sites": [["Rb", "16g", 0.125, 0.125, 0.2981], ["Li", "8a", 0.125, 0.125, 0.125], ["Cr", "8b", 0.125, 0.125, 0.625], ["O", "32h", 0.0965, 0.2913, 0.8302]], "relaxed_in": "r²SCAN+U (U = 1 eV on Cr)", "starting_structure": "a calculated one from the Alexandria database"}, "ground_state": {"method": "r²SCAN+U", "program": "our DFT code", "energy_above_hull_meV_per_atom": 78, "magnetic_order": "antiferromagnetic", "kind_of_order_is_decided_in_this_method": false}, "notes_on_the_results": {"notes": ["The highest energy at which Rb 4p holds most of the states is −11.21 eV, and the next band begins 5.55 eV above that.", "The remaining notes are on the crystal's structure and ground state.", "The magnetic order is undecided, since the lowest states are too close to rank with confidence.", "The gap depends on the order: in r²SCAN+U and on the same k-points, another state, with a net moment of 1.0 μB per formula unit, has a gap that is 0.26 eV narrower.", "The electrons with a U may settle in several states, and this is the lowest that a search found in this cell.", "In our tests on oxides of tetravalent or pentavalent Cr, so narrow a gap in r²SCAN with a U was typically a quarter of HSE06's. So it may be several times too narrow, though the only one that we could set against measurement was too wide."]}, "run_times": {"this_property": ["Our DFT code, r²SCAN+U single point with density of states (32 atoms, 60 k-points, 420-point k-mesh for the density of states, spin-polarised): 5.7 min on 16 vCPUs (Intel Xeon)."]}}